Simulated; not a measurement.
{"formula": "CrP2O6", "space_group": "C2/c", "property": "magnetic ordering temperature, exchange couplings and magnons", "method": {"name": "r²SCAN+U (U = 1 eV on Cr) fit to collinear orders' energies, with a classical Monte Carlo", "program": "The DFT code and UppASD 6.0.2", "known_error": "On oxides and fluorides with a U it was mostly too low, and came within a quarter of the measured ordering temperature for 7 of 9 in our first test but only 1 of 11 in a second, where it gave 0.1 to 2 times the measured one, and it was far too high for a ferromagnetic iodide."}, "notes": ["The couplings are from the energies of collinear orders, with the relaxed crystal held. 16 runs were made, in cells of up to 36 atoms. The k-meshes have 24 to 45 points.", "The magnons are from linear spin-wave theory without anisotropy.", "The Curie–Weiss temperature is much rougher than an ordering temperature, and can have the wrong sign where couplings compete.", "A coupling's neighbours are the number of such pairs that an atom of its first site has, on average.", "With the same couplings, quantum spins S would have mean-field and Curie–Weiss temperatures (S + 1)/S times as large as these classical ones.", "With a U the couplings and magnons may still be too strong. Classical spins order too low, which can hide that in the temperature.", "The remaining notes are on the crystal's structure and ground state.", "In our tests on oxides, the gap in r²SCAN with a U missed measured ones by 0.5 eV on average, and was about as often too wide as too narrow.", "r²SCAN+U can choose the wrong magnetic order, or give one to a crystal that really has none."], "structure": {"cell": {"a": 10.193, "b": 9.018, "c": 4.966, "beta": 109.51}, "sites": [["Cr", "4e", 0, 0.1118, 0.25], ["P", "8f", 0.2154, 0.4083, 0.2352], ["O", "8f", 0.1277, 0.0796, 0.658], ["O", "8f", 0.1509, 0.2598, 0.1846], ["O", "8f", 0.1558, 0.4958, 0.4508]], "relaxed_in": "r²SCAN+U (U = 1 eV on Cr)", "starting_structure": "a calculated one from the Materials Project"}, "values": {"neel_temperature_K": 16, "mean_field_temperature_K": 50, "curie_weiss_temperature_K": -49, "model_keeps_the_order": true, "magnon_bandwidth_meV": 6.6, "fastest_magnon_speed_km_per_s": 2.3, "slowest_magnon_speed_km_per_s": 1.1, "mean_spins_with_what_they_induce_μB": {"Cr": 4.0}, "chief_couplings": [{"pair": "Cr–Cr", "distance_Å": 3.2, "neighbours": 2, "spins": "opposed", "J_meV": -6.15}, {"pair": "Cr–Cr", "distance_Å": 4.97, "neighbours": 2, "spins": "parallel", "J_meV": -0.06}, {"pair": "Cr–Cr", "distance_Å": 5.47, "neighbours": 2, "spins": "opposed", "J_meV": -0.21}, {"pair": "Cr–Cr", "distance_Å": 6.8, "neighbours": 4, "spins": "parallel", "J_meV": 0.07}, {"pair": "Cr–Cr", "distance_Å": 6.84, "neighbours": 2, "spins": "opposed", "J_meV": -0.02}, {"pair": "Cr–Cr", "distance_Å": 7.35, "neighbours": 4, "spins": "parallel", "J_meV": 0.0}, {"pair": "Cr–Cr", "distance_Å": 7.43, "neighbours": 2, "spins": "opposed", "J_meV": -0.02}]}, "ground_state": {"method": "r²SCAN+U", "program": "dft", "energy_above_hull_meV_per_atom": 79, "magnetic_order": "antiferromagnetic"}, "notes_on_the_results": {"notes": ["They are fitted to E = −Σ J e·e over pairs of unit vectors, so a positive J favours parallel spins. There are 7 couplings, out to 7.4 Å, which take in those of longer bonds. The fit misses the energies by 0.01 meV per spin, where those energies span 13 meV per spin.", "All of one atom's couplings add up to: Cr +12.9 meV. In such a sum each counts as positive where it favours this order. In the model, parallel spins lie 13 meV per spin above this order, with the structure held.", "In the model this order is stable against every small turn, so no spiral, canting or other order lies lower.", "The remaining notes are on the crystal's structure and ground state.", "Another structure of this formula, one from the Materials Project in space group C2/c too but with its atoms arranged differently, lies 28 meV per atom below the crystal."]}, "run_times": {"this_property": ["r²SCAN+U single point, 2 runs (18 atoms, 45 k-points, spin-polarised): 10 to 16 s each on 4 vCPUs (AMD EPYC).", "r²SCAN+U single point, 14 runs (36 atoms, spin-polarised): from 10 s (24 k-points) to 22 s (30 k-points) on 16 vCPUs (AMD EPYC), summing to 3.2 min.", "UppASD, classical Heisenberg Monte Carlo temperature scan with the model's ground state and spin waves (2 spins and 18 couplings per cell, supercells of some thousands of spins): 25 s on 16 vCPUs (AMD EPYC).", "Together these used 60 vCPU-minutes."]}}